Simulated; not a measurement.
{"formula": "In2CrSbO8", "space_group": "Cmmm", "property": "refractive index and optical absorption", "method": {"name": "r²SCAN+U by independent particles, moved to HSE06's gap, without excitons, local fields, phonons or spin–orbit coupling", "program": "dft", "known_error": "We have no test on magnets, and in our tests on 54 other crystals with direct gaps over 1.2 eV, it missed the refractive index measured below the gap by 3% on average."}, "notes": ["HSE06 can hold up moments and open a false gap in a compound that is really a metal, as many with one d electron or a mixed valence are.", "The onsets share the error of HSE06's gap. In our tests on 44 magnetic insulators of 3d metals, HSE06 missed the measured gap, mostly an edge of absorption, by 0.7 eV on average, and was usually too wide.", "The remaining notes are on the crystal's structure and ground state.", "r²SCAN+U can choose the wrong magnetic order, or give one to a crystal that really has none."], "caution": "Some of these results are doubtful; see the notes after them.", "values": {"refractive_index_at_long_wavelengths": 2.44, "electronic_permittivity": 5.95, "refractive_index_at_589_nm": 3.07, "refractive_index_at_589_nm_by_polarisation": {"along a": 3.54, "along b": 2.5, "along c": 3.08}, "birefringence_at_long_wavelengths": 0.498, "birefringence_at_589_nm": 1.042, "abbe_number": null, "onset_of_direct_absorption_at_1_per_μm_eV": 2.15, "onset_above_band_gap_eV": 0.51, "onset_of_direct_absorption_at_10_per_μm_eV": 2.29, "direct_absorption_at_589_nm_per_μm": 0.54, "efficiency_of_an_ideal_solar_cell_0.5_μm_thick_by_direct_absorption_percent": 14.6}, "structure": {"cell": {"a": 6.588, "b": 6.792, "c": 6.256}, "sites": [["In", "4k", 0, 0, 0.2456], ["Cr", "2b", 0.5, 0, 0], ["Sb", "2c", 0.5, 0, 0.5], ["O", "4g", 0.229, 0, 0], ["O", "4h", 0.2069, 0, 0.5], ["O", "8n", 0, 0.3187, 0.2413]], "relaxed_in": "r²SCAN+U (U = 1 eV on Cr)", "starting_structure": "a calculated one from the Alexandria database"}, "ground_state": {"method": "r²SCAN+U", "program": "dft", "energy_above_hull_meV_per_atom": 103, "magnetic_order": "antiferromagnetic", "kind_of_order_is_decided_in_this_method": false}, "notes_on_the_results": {"notes": ["Every transition is moved up by 1.11 eV, which makes the least direct gap 1.97 eV, as in HSE06. The band gap in HSE06 is 1.64 eV, and without phonons nothing is absorbed between the two.", "The transition across r²SCAN+U's least direct gap is forbidden or nearly so: its Kane energy 2|p|²/m is under 0.01 eV. No transition at that point up to 3.0 eV higher has a mean Kane energy of 1 eV.", "Some polarisation reaches 1 per μm at 2.10 eV, and at 2.28 eV all of them do, a spread of 0.18 eV. By axis, it is first reached at 2.10 eV along a, 2.28 eV along b and 2.23 eV along c.", "Up to 9 eV, the mean ε₂, smoothed, has peaks of 7.7 at 2.6 eV, 3.5 at 4.0 eV and 4.4 at 6.1 eV.", "Light of 589 nm lies above the direct gap, so the index there is the real part of a complex one, which we haven't tested and which can change fast with the wavelength. The mean index rises by 0.3989 from 656 to 486 nm, for an Abbe number of 5.2, which doesn't count, since the crystal absorbs at or near those wavelengths.", "Sunlight (AM1.5G) offers 24.4 mA/cm² above the band gap of 1.64 eV, of which a film 500 nm thick on a mirror, with no reflection at its front, absorbs 12.0 by direct transitions. With only the radiative loss of a perfect absorber with that gap, a film's efficiency would be 14.6%. With so indirect a gap a real film also absorbs with a phonon's help, as silicon does, and could be far more efficient. That is as uncertain as the absorption near the edge.", "The shift exceeds the gap that it corrects, so the strength of the absorption near the edge is uncertain. Where that absorption is strong, the index is uncertain too, even at long wavelengths. In a magnet one shift for all transitions is crude, and those within an ion's own shell, which colour many such crystals, are missing. If p, d or f levels of Sb form a band edge, spin–orbit coupling mixes them, which can brighten a weak or forbidden transition, though not one that parity forbids, and can shrink the spread between polarisations.", "The remaining notes are on the crystal's structure and ground state.", "The magnetic order is undecided, since the lowest states are too close to rank with confidence.", "The gap depends on the order: in r²SCAN+U and on the same k-points, another state, with a net moment of 1.0 μB per formula unit, has a gap that is 0.26 eV narrower.", "In our tests on oxides of tetravalent or pentavalent Cr, so narrow a gap in r²SCAN with a U was typically a quarter of HSE06's. So it may be several times too narrow, though the only one that we could set against measurement was too wide."]}, "run_times": {"this_property": ["HSE06 single point with band energies (24 atoms, 30 k-points, bands at 7 k-points, spin-polarised): 82 s on 16 vCPUs (AMD EPYC).", "r²SCAN+U single point with independent-particle optics, 2 runs (24 atoms, 128 k-points, spin-polarised): 55 s (1 k-point for the optics, 40 empty bands) and 15 min (75 empty bands) on 16 vCPUs (AMD EPYC).", "Together these used 4.6 vCPU-hours."]}}